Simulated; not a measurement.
{"formula": "Ca3Ga2O6", "space_group": "I4/mmm", "property": "band gap under pressure", "method": {"name": "r²SCAN, from cells of slightly less and more volume with the shape and atoms relaxed, at 0 K", "program": "dft", "known_error": "In our tests of r²SCAN on nine mostly stiff crystals without moments, the gap's dE/d ln V was on average 1.0 eV from the measured one and its dE/dP 7 meV per GPa, though a soft crystal's error per GPa can be many times that."}, "notes": ["The remaining notes are on the crystal's structure and ground state.", "The gap in r²SCAN is typically 20 to 30% too narrow, by our tests."], "values": {"gap_slope_with_pressure_meV_per_GPa": 39.7, "gap_slope_with_log_volume_eV": -5.56, "least_direct_gap_slope_with_log_volume_eV": -5.83, "hydrostatic_bulk_modulus_GPa": 140}, "structure": {"cell": {"a": 3.766, "c": 18.958}, "sites": [["Ca", "2a", 0, 0, 0], ["Ca", "4e", 0, 0, 0.1821], ["Ga", "4e", 0, 0, 0.3977], ["O", "4e", 0, 0, 0.2999], ["O", "8g", 0, 0.5, 0.0818]], "relaxed_in": "r²SCAN", "starting_structure": "a calculated one from the Open Quantum Materials Database"}, "ground_state": {"method": "r²SCAN", "program": "dft", "energy_above_hull_meV_per_atom": 68, "band_gap_eV": 2.24, "magnetic_order": "none"}, "notes_on_the_results": {"notes": ["With 2% less and more volume (steps of 0.02 in ln V), and the shape and atoms relaxed, the pressure changes by +2.92 and −2.68 GPa, which is a bulk modulus of 140 GPa. Each 1% of volume changes a by 0.30% and c by 0.40%.", "The r²SCAN gap changes by +112 meV when squeezed and by −111 meV when stretched, so dE/d ln V is −5.56 eV and dE/dP is 39.7 meV per GPa.", "The least direct gap changes by +116 meV when squeezed and by −117 meV when stretched, so its dE/d ln V is −5.83 eV and its dE/dP is 41.7 meV per GPa."]}, "run_times": {"this_property": ["r²SCAN relaxation in a fixed cell, 5 runs (11 atoms, 288 k-points): from 6 s (1 step) to 12 s (4 steps) on 16 vCPUs (AMD EPYC), summing to 40 s.", "r²SCAN single point with band energies, 3 runs (11 atoms, 72 k-points, bands at 29 k-points): 6 to 9 s each on 4 vCPUs (AMD EPYC), summing to 24 s.", "Together these used 12 vCPU-minutes."]}}